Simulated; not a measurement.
{"formula": "Hf2Al6Si", "space_group": "C2/m", "property": "Bader charges", "method": {"name": "r²SCAN, with Bader's analysis of the density", "program": "our DFT code", "known_error": "In our tests on over 100 crystals, our DFT code's and VASP's mean charges of an element differed by 0.01 e in the median, and by about 0.3 e at most, in perchlorates, where our DFT code's match a calculation with all the electrons."}, "notes": ["A Bader charge is not an oxidation state: in a salt it's usually smaller, and in an alloy it also counts how the atoms share the space.", "Our own script averages the atoms' charges, and gives any maximum of the density on a bond between two like atoms of a non-metal or metalloid to those atoms.", "Electrons between the atoms, as in an electride, count as an atom's unless the density has a maximum there.", "The values leave out spin–orbit coupling."], "values": {"mean_charges_e": {"Hf": 0.94, "Al": -0.08, "Si": -1.4}, "mean_basin_volumes_Å3": {"Hf": 16.0, "Al": 16.5, "Si": 20.8}}, "structure": {"cell": {"a": 13.148, "b": 3.91, "c": 6.354, "beta": 111.53}, "sites": [["Hf", "4i", 0.4477, 0, 0.7022], ["Al", "4i", 0.1058, 0, 0.6604], ["Al", "4i", 0.2241, 0, 0.3481], ["Al", "4i", 0.3243, 0, 0.997], ["Si", "2a", 0, 0, 0]], "relaxed_in": "r²SCAN", "starting_structure": "a calculated one from the Alexandria database"}, "ground_state": {"method": "r²SCAN", "program": "our DFT code", "energy_above_hull_meV_per_atom": 99, "magnetic_order": "none"}, "run_times": {"this_property": ["Our DFT code, r²SCAN single point with Bader charges (9 atoms, 648 k-points): 21 s on 16 vCPUs (Intel Xeon)."]}}